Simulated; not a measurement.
{"formula": "ZrRuIrGa", "space_group": "F-43m", "property": "surface energy and work function", "of": {"face": "(1 1 0)", "termination": "ZrRuIrGa, with ZrRuIrGa at 2.22 Å beneath it as cut"}, "method": {"name": "r²SCAN on a slab", "program": "dft", "known_error": "In our r²SCAN tests, work functions were 0.2 eV too low on average and up to 0.7 (37 faces of 16 crystals), and five elements' mean surface energies within 21% of measurement; compounds' are untested."}, "notes": ["The surface stress is rough: in our test on one face of a metal, it went from 0.8 to 1.9 N/m with the mesh and the thickness.", "The cut breaks 14.3 Ru–Ir (3.14 Å), 14.3 Zr–Ga (3.14 Å), 7.2 Ir–Ga (2.72 Å), 7.2 Ru–Ga (2.72 Å), 7.2 Zr–Ir (2.72 Å) and 7.2 Zr–Ru (2.72 Å) bonds per nm², for the two new faces together.", "The slab is bare and stoichiometric. A learned potential (PET-OMat) chose its cut and starting positions, from which r²SCAN relaxed it. A reconstruction may have been missed, and no other thickness was tried.", "The values leave out spin–orbit coupling."], "caution": "The crystal's structure or ground state is in some doubt; see the notes after the results.", "structure": {"cell": {"a": 6.285}, "sites": [["Zr", "4a", 0, 0, 0], ["Ru", "4c", 0.25, 0.25, 0.25], ["Ir", "4d", 0.75, 0.75, 0.75], ["Ga", "4b", 0.5, 0.5, 0.5]], "relaxed_in": "r²SCAN", "starting_structure": "a calculated one from the Open Quantum Materials Database", "slab": {"atoms": 28, "thickness_A": 15.6, "surface_cell": {"a": 4.44, "b": 6.29, "gamma": 90.0}}}, "values": {"surface_energy_J_per_m2": 2.2, "work_function_eV": 4.28, "tensile_surface_stress_averaged_over_directions_N_per_m": 4.3, "outer_atoms_move_out_from_slab_middle_A": {"Zr": 0.08, "Ru": -0.12, "Ir": -0.14, "Ga": 0.11}}, "ground_state": {"method": "r²SCAN", "program": "dft", "energy_above_hull_meV_per_atom": 0, "magnetic_order": "none"}, "notes_on_the_results": {"notes": ["The remaining notes are on the crystal's structure and ground state.", "The ground state's bands, in r²SCAN, touch or overlap only slightly, and that functional can close a real gap."]}, "run_times": {"this_property": ["The learned potential PET-OMat, first guess at the structure, which DFT may not use (4 atoms): 8 s on 4 vCPUs (AMD EPYC).", "The learned potential PET-OMat, screening and relaxations of candidate slabs, 3 runs (at most 112 atoms): from 24 s (1 face) to 60 s (8 faces) on 16 vCPUs (AMD EPYC), summing to 1.8 min.", "r²SCAN relaxation in a fixed cell, 5 runs (cell with vacuum): from 17 s (16 atoms, 81 k-points, 5 steps) to 96 s (32 atoms, 45 k-points, 7 steps) on 16 vCPUs (AMD EPYC), summing to 4.3 min.", "r²SCAN single point, 6 runs: from 12 s (16 atoms, 169 k-points, cell with vacuum) to 82 s (32 atoms, 104 k-points, cell with vacuum) on 16 vCPUs (AMD EPYC), summing to 4.0 min.", "r²SCAN single point, 4 runs: from 47 s (4 atoms, 3,042 k-points) to 89 s (4 atoms, 3,510 k-points) on 4 vCPUs (AMD EPYC), summing to 4.3 min.", "Together these used 3.0 vCPU-hours.", "These runs were for 5 cuts of its faces together."]}}